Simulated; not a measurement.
{"film": "amorphous Ga–Zn oxide (Ga:Zn = 5:1)", "defect": "one H in an oxygen vacancy", "method": "Plane-wave PAW DFT in VASP 6.6.1, with the potentials In_d, Ga_d_GW, Zn, O and H, at 450 eV, in a periodic amorphous cell of about 72 metal atoms, made self-consistent at the one k-point (¼, ¼, ¼). Each run begins with a rough one in PBEsol, which in a charged cell gives a BRMIX warning, as it starts from neutral atoms. Every run is a single point at a structure that r²SCAN relaxed in our DFT code, in a cell that a learned potential had quenched. A defect's structure is a minimum from a search about one site. It needn't be the lowest there, nor its charge the stable one. The cell has one defect for about 100 O, and a uniform background cancels any charge. Its O are matched to the perfect film's by the least movement, which also names any vacant site, and a distance from the defect is from the nearest of that site and its H. r²SCAN and LAK are meta-GGAs, and HSE06 is a screened hybrid. A shift is a core electron's binding energy, as XPS sees it, less its element's mean in the perfect cell. An initial-state shift has no hole, and is that of the depth of r²SCAN's 1s level, for the metals too. A shift with the hole comes from the cost in total energy of taking an electron from one atom's O 1s, In 3d, Ga 2p or Zn 2p shell and out of the cell, while the valence electrons relax, without spin, and the atoms and the other core electrons are held. That cost less the 1s level's depth is set against its mean over eight O, or two atoms of that metal, drawn at random from the perfect cell, and the difference is added to the initial-state shift. A defect's cell is aligned with the perfect one on the levels of the half of the atoms that lie furthest from the defect. The atoms described are any hydroxyl's O, the nearest metal to any H on metal and, where electrons are trapped, the nearby metal or pair of metals whose spheres gain most s electrons in r²SCAN. Beside an H, those must also match the metals that hold the electrons in our DFT code. If that leaves no O or no metal, the most changed one is added, which is that within 4 Å whose 1s level the defect moves most, up or down. In, Ga and Zn count as bonded to O within 2.65, 2.35 and 2.5 Å, and to H within 2.45, 2.2 and 2.25, and H to O within 1.3.", "film's_making": "The film is modelled by 8 cubic, periodic and stoichiometric cells of 174 atoms, with no surface and no hydrogen of their own. A learned potential cooled each from a melt, at 10 K/ps from 1,900 to 700 K, at no pressure. r²SCAN relaxed the cells to zero pressure, though a cube keeps a shear stress of about 1 GPa, and aged them: it put a vacancy (neutral, and +2) or a proton at each O, or a hydride beside each metal atom, relaxed, undid that and relaxed again, and kept any form that was over 0.04 eV lower with no O–O or metal–metal bond. A wider search can still find lower ones. A sputtered or ALD film isn't made so, and its structure may differ.", "known_errors": "An initial-state shift can have the wrong sign beside a defect: in our first 450 or so defects, r²SCAN's hole added 0.4 to 1.0 eV at a hydroxyl, and took 0.3 to 1.0 eV from a metal with trapped electrons, 0.2 ± 0.1 from a hydride's metal and 0.1 ± 0.2 from an O beside a vacancy. Beside a charged defect that was alone, with no free carriers, the shifts would be roughly 0.2 eV higher for each positive charge and lower for each negative one, which can be 100% of them, and that isn't added. The few drawn atoms leave the zero of the shifts with a hole unsure by about 0.04 eV, or 8% of a shift of 0.5 eV. In five defects' cells, a cutoff of 600 eV or four k-points moved r²SCAN's shifts by at most 0.01 eV, or 2% of their mean size. Between gases, such shifts were within about 5% of those of PySCF with all electrons, though each metal had only two or three gases. No larger cell was tried, and no second code has repeated a film.", "lab_check": "Against hydroxyls' measured O 1s shifts in eight crystalline hydroxides and oxyhydroxides, r²SCAN's were 14% (0.16 eV) off on average, mostly too small, which passes our bar of 25%. LAK's and HSE06's were 12% off. In amorphous InGaZnO₄, ZnGa₂O₄ and ZnAl₂O₄, seven separations of O 1s from a metal's line, less the same in that metal's own oxide, were 92% (0.23 eV) off in r²SCAN, which misses that bar, though the sources themselves scatter by 0.1 to 0.3 eV. The shifts of metal–metal bonds in GaSe and InSe had the right sign and were 33% too small, but are too few for a test. No shift at a vacancy or a hydride was checked.", "series": "XPS shifts: single H atoms in oxygen vacancies in amorphous Ga–Zn oxide (Ga:Zn = 5:1)", "cell": {"name": "cell 1, site 136", "atoms_with_no_defect": "Ga60 Zn12 O102", "side_Å": 12.77, "film's_density_g/cm³": 5.2}, "charge": "−1", "hydrogen_is": "H on metal", "metals_about_the_vacant_site_in_the_perfect_film": "Ga3", "atoms_within_4_Å_of_the_defect_or_described_below,_by_their_numbers_in_this_cell,_xyz_in_Å": "the vacant site: 0.62 0.42 -0.87; H 173: 0.00 0.00 0.00; Ga 20: 0.28 -1.49 -0.10; Ga 34: -0.27 1.66 -0.90; Ga 8: 1.75 0.77 -2.04; O 161: -1.36 -0.07 1.69; O 134: 0.29 2.44 0.81; O 155: 1.94 -1.53 0.79; O 97: -2.14 1.41 -0.43; Ga 12: -0.28 1.32 2.31; O 126: -2.01 -1.33 -1.15; O 133: 0.77 -2.11 -1.76; Ga 22: -2.73 -0.21 0.33; O 127: 3.22 1.20 0.02; O 101: -0.82 -2.72 0.78; O 106: 1.58 0.97 2.41; O 93: 0.91 0.74 -3.90; O 89: 3.25 -0.34 -2.32; Ga 9: 2.25 2.29 1.10; O 78: -0.82 3.16 -1.83; Ga 25: 2.17 -0.78 2.53; O 120: 2.77 2.23 -2.91; Zn 68: -0.95 -2.08 -2.71; O 104: -1.94 0.83 -3.28; Ga 18: -0.72 0.25 -4.54; Ga 58: -2.17 -0.49 3.30; O 113: 2.57 3.82 -0.12", "about_this_form": ["Its H is bonded as at charge +1, and metals nearby trap the two further electrons. Except in Ga-rich films with no In, such forms nearly always lie over their site's form at +1 in HSE06, even with the Fermi level at the conduction edge."], "atoms": [{"line": "O 1s of atom 127", "is": "the most changed O within 4 Å", "neighbours_(and_how_many_O_each_metal_has)": "Ga at 1.79 Å (4 O), Ga at 1.81 Å (5 O)", "from_the_defect_Å": 2.86, "in_the_perfect_film": "Ga at 1.84 Å (4 O), Ga at 1.88 Å (5 O), Ga at 1.94 Å (4 O)", "moved_from_there_Å": 0.02, "initial-state_shift_in_r²SCAN_eV": -1.01, "of_which_the_change_from_the_perfect_film_eV": -1.04, "shift_with_the_hole_eV": {"r²SCAN": -1.07, "LAK": -1.08, "HSE06": -1.11}}, {"line": "Ga 2p of atom 20", "is": "the nearest metal to an H on metal", "neighbours": "O at 1.84, 1.87 and 1.88 Å; H at 1.52 Å; nearest metal Zn at 2.94 Å", "from_the_defect_Å": 1.52, "in_the_perfect_film": "O at 1.88, 1.92, 1.93, 1.93 and 2.11 Å; nearest metal Zn at 2.81 Å", "moved_from_there_Å": 0.22, "initial-state_shift_in_r²SCAN_eV": -0.34, "of_which_the_change_from_the_perfect_film_eV": -0.19, "shift_with_the_hole_eV": {"r²SCAN": -0.64, "LAK": -0.65, "HSE06": -0.69}}, {"line": "Ga 2p of atom 8", "is": "a metal with a share of the trapped electrons", "neighbours": "O at 1.89, 1.98 and 2.05 Å; nearest metal Ga at 2.48 Å", "from_the_defect_Å": 1.66, "in_the_perfect_film": "O at 1.81, 1.86, 1.88 and 1.94 Å; nearest metal Ga at 3.14 Å", "moved_from_there_Å": 0.7, "s_electrons_gained_in_r²SCAN": 0.16, "initial-state_shift_in_r²SCAN_eV": -0.2, "of_which_the_change_from_the_perfect_film_eV": -0.18, "shift_with_the_hole_eV": {"r²SCAN": -0.69, "LAK": -0.69, "HSE06": -0.72}}, {"line": "Ga 2p of atom 34", "is": "a metal with a share of the trapped electrons", "neighbours": "O at 1.86, 1.95 and 1.96 Å; H at 1.90 Å; nearest metal Ga at 2.48 Å", "from_the_defect_Å": 1.52, "in_the_perfect_film": "O at 1.78, 1.83, 1.84 and 1.90 Å; nearest metal Ga at 3.04 Å", "moved_from_there_Å": 0.39, "s_electrons_gained_in_r²SCAN": 0.06, "initial-state_shift_in_r²SCAN_eV": -0.21, "of_which_the_change_from_the_perfect_film_eV": -0.11, "shift_with_the_hole_eV": {"r²SCAN": -0.73, "LAK": -0.78, "HSE06": -0.77}}], "other_atoms_within_4_Å": {"columns": "the atom (and its neighbours), its distance from the defect in Å, its initial-state shift in r²SCAN, and the change in that from the perfect film, in eV", "rows": ["O 161 (Ga3) 2.17 -0.43 -0.47", "O 134 (Ga3Zn) 2.59 0.21 -0.23", "O 155 (Ga3) 2.60 0.06 0.05", "O 97 (Ga2Zn) 2.60 -0.55 -0.38", "Ga 12 (5 O) 2.67 -0.34 -0.22", "O 126 (Ga3Zn) 2.67 -0.31 -0.22", "O 133 (GaZn2) 2.69 -0.36 0.42", "Ga 22 (5 O) 2.75 -0.09 -0.11", "O 101 (Ga3) 2.95 0.18 0.32", "O 106 (Ga3) 3.04 -0.39 -0.16", "O 93 (Ga3, was Ga2) 3.06 -0.25 0.83", "O 89 (Ga3) 3.10 -0.68 -0.21", "Ga 9 (5 O) 3.17 -0.43 -0.45", "O 78 (Ga3) 3.24 -0.63 -0.25", "Ga 25 (5 O) 3.42 -0.18 -0.03", "O 120 (Ga4, was Ga3) 3.47 0.00 0.21", "Zn 68 (4 O) 3.48 0.11 0.01", "O 104 (Ga3) 3.54 0.28 0.00", "Ga 18 (4 O) 3.91 0.03 0.30", "Ga 58 (5 O) 3.98 -0.21 -0.30", "O 113 (Ga3) 3.99 -0.58 -0.16"]}, "initial-state_shifts_in_r²SCAN_of_the_cell's_101_O": {"mean_change_from_the_perfect_film_of_the_15_within_4_Å_eV": -0.09, "greatest_eV": {"here": 0.96, "at_the_same_sites_in_the_perfect_film": 0.94}, "number_over_+0.8_eV": {"here": 2, "at_the_same_sites_in_the_perfect_film": 3}}, "rough_addition_to_the_shifts_beside_the_defect_if_it_were_alone,_with_no_background_or_free_carriers,_as_a_point_charge_in_the_film's_calculated_static_permittivity_eV": -0.24, "mean_seconds_for_one_hole_on_16_vCPUs,_with_the_last_two_starting_from_r²SCAN's_orbitals": {"the start in PBEsol": 296, "r²SCAN": 354, "LAK": 406, "HSE06": 3249}, "run_times": ["r²SCAN ground state, with core levels and field gradients, in VASP, 2 runs (174 atoms): 551 to 600 s each on 16 vCPUs (Intel Xeon).", "single points with a core hole in r²SCAN, then LAK, then HSE06, in VASP, 4 runs (174 atoms): 3,684 to 4,921 s each on 16 vCPUs (AMD EPYC, Intel Xeon).", "LAK ground state, with core levels and field gradients, in VASP (174 atoms): 746 s on 16 vCPUs (AMD EPYC).", "HSE06 ground state, with core levels and field gradients, in VASP (174 atoms): 3,440 s on 16 vCPUs (AMD EPYC)."]}